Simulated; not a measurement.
{"material": "amorphous SiO₂/largely crystalline HfO₂ with an oxide layer of 75% Li and 25% Na", "family": "dipole layers between amorphous silica and largely crystalline hafnia", "design": {"dopant": "Li", "codopant": "Na", "share": 25}, "added_cations_1e14_per_cm2": {"Li": 5.44, "Na": 1.81}, "method": "Learned potentials made this structure. NEP89 quenched the two films, and PET-MAD relaxed them, and then, with every mass set to 25 u, melted the middle of the stack at 5000 K, held it at 3200 K for 4.5 ps, cooled it to 1400 K in 9 ps and then to 100 K, and relaxed it. r²SCAN at 500 eV (PAW, Γ point, dipole correction) then relaxed it for up to 12 steps, towards 0.12 eV/Å. Atoms tagged 0 stayed where the potentials put them, and those tagged 2 moved as one body. The undoped stacks' and crystalline oxides' values were calculated beforehand in the DFT code, with the same PAW files. A threshold shift is the vacuum step of a blank, which is the same stack with a layer of HfO₂, less this stack's.", "check_against_measurements": "This method missed its check: for six elements, differences between mean shifts were 0.32 V off, where 0.25 was allowed and predicting no change gives 0.44. That supports a large change's direction, and not its size. The other quantities are unchecked. No measured shift was compared for Li. No measured shift was compared for Na.", "limits": "There is no silicon channel, gate metal or fixed charge, and the layer was put at the interface by hand. The potentials have no explicit long-range electrostatics. PET-MAD's energies favour large dipoles more than r²SCAN's do, so it probably exaggerates differences between layers. The slab's free faces can set its gap. The melt's height is fixed by an assumed volume for each oxide, which the added thickness mostly repeats.", "note": "This is one small glass. Its step scatters from glass to glass by 0.6 to 1.2 V, depending on the layer, so only the mean of many is a prediction. A state's shares are as the DFT code divides it among the atoms, and another division would give other shares.", "zero_of_the_shifts": "The blank only adds HfO₂ to HfO₂, which should shift nothing, yet its vacuum step lies 0.26 ± 0.05 V from that of the stack with no layer, for an unknown cause. So the zero of these shifts is unsure by about that much, and those from the blank were mostly more negative than the measured ones.", "threshold_shift_of_all_cells_V": {"mean": -1.028, "standard_error": 0.078, "cells": 127, "mean_from_the_stack_with_no_layer": -0.762}, "r2SCAN": {"vacuum_step_hafnia_less_silica_eV": 0.244, "slab_gap_eV": 3.825, "highest_filled_state_shares": {"Si": 0.0, "O": 0.91, "Hf": 0.03, "Li": 0.06, "Na": 0.0}, "lowest_empty_state_shares": {"Si": 0.25, "O": 0.69, "Hf": 0.01, "Li": 0.04, "Na": 0.01}, "threshold_shift_V": -2.265, "largest_force_left_eV_per_angstrom": 0.11, "dopants": {"Li": {"effective_coordination_number": 2.82, "oxygen_bond_angstrom": 1.93, "share_of_its_oxygens_on_Si": 0.47, "share_of_its_oxygens_on_Hf": 0.53}, "Na": {"effective_coordination_number": 4.15, "oxygen_bond_angstrom": 2.351, "share_of_its_oxygens_on_Si": 0.44, "share_of_its_oxygens_on_Hf": 0.67}}, "Si_O_Si_bridges": 45, "oxygens_on_one_Si": 6, "O_O_bonds": 0}, "structure_from_the_learned_potentials": {"cell_angstrom": [10.5, 10.5, 27.0], "elements": "Si O O Si O O Si O O O O O O O O O O O Si Si O Si O O O O Si Si O O Si O O Si Si O Si O Si Si O O O O Si Si O O O O O O O Si Si O O O Si Si Si O O Si O O O Si O O O Si O Hf Hf O Hf O O O Hf O O Hf O O O O O O Hf Hf Hf O O O O Hf O Hf Hf O O Hf Hf O O Hf O Hf Hf O Hf O Hf O Hf O O O O O Hf O O Hf O O O Hf O O O O O O O O O O O Hf O Hf Li Li O O Li O Li Na Na Li O Li", "tags": "110110010111001001101111011001000100010100000111100100100011011010001010111222122112212221121211222211121221122221121111221122121121211221221112111111111111", "positions_angstrom": [[4.013, 1.05, 12.562], [3.581, 6.593, 9.624], [6.627, 9.704, 5.203], [9.419, 1.9, 11.65], [8.513, 6.26, 11.481], [6.718, 4.893, 7.397], [4.509, 2.993, 8.11], [5.921, 2.856, 8.9], [7.6, 8.615, 7.494], [9.36, 3.4, 12.192], [5.666, 6.344, 11.443], [6.756, 10.04, 9.814], [5.556, 5.339, 5.059], [1.045, 4.351, 5.72], [3.92, 9.684, 9.628], [8.348, 3.036, 8.06], [1.243, 9.675, 5.334], [7.232, 4.775, 9.96], [2.538, 3.817, 12.079], [0.204, 8.68, 6.11], [3.524, 8.004, 11.641], [6.775, 0.056, 11.437], [2.899, 0.027, 11.877], [10.245, 7.09, 9.594], [4.457, 6.346, 7.179], [6.978, 9.438, 12.521], [4.028, 6.504, 11.181], [7.862, 9.688, 6.28], [9.864, 2.401, 6.023], [3.572, 2.596, 12.366], [4.021, 10.445, 8.219], [7.293, 3.114, 5.612], [2.915, 6.08, 5.086], [0.535, 3.303, 9.66], [3.371, 5.82, 8.242], [4.822, 3.277, 6.53], [7.117, 3.914, 8.64], [9.156, 9.396, 9.568], [1.555, 5.878, 5.976], [7.107, 6.228, 10.659], [3.652, 4.265, 8.659], [3.831, 10.454, 5.099], [1.917, 5.953, 7.557], [3.85, 1.557, 8.309], [6.113, 4.17, 6.058], [2.879, 9.301, 10.822], [7.135, 7.429, 9.613], [0.543, 6.224, 12.002], [8.025, 1.156, 11.257], [1.891, 1.73, 5.952], [5.171, 9.845, 7.238], [10.181, 1.95, 10.146], [8.015, 0.734, 6.768], [0.844, 2.901, 6.456], [10.073, 5.972, 10.799], [9.223, 9.119, 5.602], [2.683, 10.059, 7.384], [0.941, 3.118, 8.07], [0.104, 8.615, 9.288], [7.636, 8.856, 9.119], [2.395, 0.167, 5.897], [3.362, 5.242, 11.948], [10.216, 1.196, 12.894], [8.362, 2.306, 6.589], [1.37, 9.101, 10.202], [4.749, 7.971, 5.18], [0.517, 7.113, 5.718], [4.431, 6.442, 5.565], [10.14, 4.628, 9.862], [0.293, 8.938, 7.717], [1.797, 3.438, 10.67], [5.069, 9.499, 5.639], [7.632, 7.517, 17.977], [6.433, 2.143, 17.874], [10.395, 2.931, 13.941], [3.74, 9.217, 20.121], [4.857, 7.469, 20.41], [6.222, 0.466, 21.882], [8.86, 7.456, 14.343], [3.738, 5.722, 20.122], [4.855, 0.468, 20.407], [3.027, 7.724, 14.695], [7.838, 9.204, 16.096], [7.52, 9.211, 21.511], [3.74, 2.22, 20.12], [8.752, 3.726, 14.663], [8.99, 5.715, 20.122], [6.266, 2.212, 19.924], [8.665, 0.462, 21.933], [0.037, 2.578, 16.025], [9.031, 7.546, 16.283], [2.272, 9.216, 21.515], [1.251, 5.74, 17.78], [3.416, 3.97, 21.934], [10.417, 5.751, 16.271], [5.079, 3.987, 18.328], [8.664, 3.96, 21.932], [4.854, 3.97, 20.408], [8.669, 7.464, 21.939], [7.517, 2.211, 21.508], [4.104, 0.529, 16.189], [2.524, 9.917, 16.636], [5.397, 0.882, 11.711], [2.269, 2.218, 21.51], [3.854, 7.324, 16.412], [0.973, 3.968, 21.884], [8.991, 9.211, 20.121], [1.105, 9.118, 17.806], [7.594, 0.582, 17.788], [10.109, 7.463, 20.413], [10.105, 3.963, 20.408], [1.02, 9.206, 19.93], [7.52, 5.712, 21.511], [10.379, 7.43, 18.294], [6.541, 9.224, 17.664], [3.421, 7.47, 21.941], [1.101, 2.323, 17.747], [5.133, 7.447, 18.236], [4.124, 0.583, 14.108], [7.822, 5.77, 16.229], [6.268, 9.21, 19.926], [6.228, 7.464, 21.884], [3.83, 3.914, 16.768], [7.585, 3.802, 17.803], [6.223, 3.966, 21.882], [2.269, 5.718, 21.514], [2.354, 3.978, 18.167], [1.016, 2.212, 19.926], [0.07, 8.948, 16.142], [9.105, 4.219, 16.54], [6.267, 5.713, 19.926], [2.742, 2.102, 16.539], [1.017, 5.712, 19.928], [10.339, 3.952, 18.258], [4.998, 0.481, 18.163], [3.415, 0.469, 21.932], [8.989, 2.211, 20.118], [5.093, 9.133, 16.157], [0.978, 7.463, 21.889], [0.974, 0.468, 21.883], [0.188, 0.495, 18.198], [6.491, 5.804, 17.785], [5.097, 5.654, 16.291], [10.105, 0.462, 20.408], [9.915, 7.283, 12.981], [2.083, 6.057, 14.298], [2.395, 7.454, 17.805], [1.576, 3.907, 13.386], [9.12, 0.022, 16.785], [2.613, 5.458, 16.152], [1.7, 9.042, 15.046], [7.796, 5.537, 13.821], [4.819, 8.809, 13.633], [7.879, 9.024, 14.128], [5.268, 2.349, 16.225], [8.676, 0.908, 9.367]]}, "structure_after_r2SCAN": {"cell_angstrom": [10.5, 10.5, 27.0], "elements": "Si O O Si O O Si O O O O O O O O O O O Si Si O Si O O O O Si Si O O Si O O Si Si O Si O Si Si O O O O Si Si O O O O O O O Si Si O O O Si Si Si O O Si O O O Si O O O Si O Hf Hf O Hf O O O Hf O O Hf O O O O O O Hf Hf Hf O O O O Hf O Hf Hf O O Hf Hf O O Hf O Hf Hf O Hf O Hf O Hf O O O O O Hf O O Hf O O O Hf O O O O O O O O O O O Hf O Hf Li Li O O Li O Li Na Na Li O Li", "tags": "110110010111001001101111011001000100010100000111100100100011011010001010111222122112212221121211222211121221122221121111221122121121211221221112111111111111", "positions_angstrom": [[4.025, 1.204, 12.404], [3.583, 6.622, 9.604], [6.627, 9.704, 5.203], [9.388, 1.968, 11.572], [8.503, 6.272, 11.451], [6.718, 4.893, 7.397], [4.509, 2.993, 8.11], [5.926, 2.852, 8.884], [7.6, 8.615, 7.494], [9.379, 3.49, 12.034], [5.654, 6.414, 11.42], [6.746, 10.114, 9.7], [5.556, 5.339, 5.059], [1.045, 4.351, 5.72], [3.917, 9.679, 9.612], [8.348, 3.036, 8.06], [1.243, 9.675, 5.334], [7.181, 4.809, 9.938], [2.522, 3.934, 12.009], [0.204, 8.68, 6.11], [3.501, 8.081, 11.612], [6.759, 0.19, 11.293], [2.884, 0.15, 11.802], [10.206, 7.131, 9.582], [4.457, 6.346, 7.179], [6.997, 9.605, 12.397], [4.021, 6.592, 11.166], [7.862, 9.688, 6.28], [9.864, 2.401, 6.023], [3.611, 2.744, 12.172], [4.021, 10.445, 8.219], [7.293, 3.114, 5.612], [2.915, 6.08, 5.086], [0.502, 3.356, 9.634], [3.371, 5.82, 8.242], [4.822, 3.277, 6.53], [7.117, 3.914, 8.64], [9.149, 9.448, 9.55], [1.555, 5.878, 5.976], [7.096, 6.257, 10.647], [3.652, 4.265, 8.659], [3.831, 10.454, 5.099], [1.917, 5.953, 7.557], [3.85, 1.557, 8.309], [6.113, 4.17, 6.058], [2.86, 9.374, 10.81], [7.132, 7.476, 9.62], [0.578, 6.18, 11.901], [7.981, 1.301, 11.092], [1.891, 1.73, 5.952], [5.171, 9.845, 7.238], [10.213, 1.968, 10.099], [8.015, 0.734, 6.768], [0.844, 2.901, 6.456], [10.035, 5.974, 10.755], [9.223, 9.119, 5.602], [2.683, 10.059, 7.384], [0.941, 3.118, 8.07], [0.087, 8.647, 9.294], [7.636, 8.892, 9.108], [2.395, 0.167, 5.897], [3.347, 5.358, 11.955], [10.083, 1.267, 12.864], [8.362, 2.306, 6.589], [1.348, 9.152, 10.201], [4.749, 7.971, 5.18], [0.517, 7.113, 5.718], [4.431, 6.442, 5.565], [10.072, 4.671, 9.747], [0.293, 8.938, 7.717], [1.77, 3.587, 10.604], [5.069, 9.499, 5.639], [7.814, 7.932, 17.773], [6.625, 2.544, 17.666], [10.359, 3.07, 13.832], [3.934, 9.605, 19.91], [5.051, 7.857, 20.199], [6.416, 0.854, 21.672], [8.995, 7.795, 14.166], [3.932, 6.11, 19.911], [5.049, 0.856, 20.197], [3.203, 8.101, 14.539], [8.069, 9.632, 15.898], [7.715, 9.599, 21.3], [3.934, 2.608, 19.909], [8.85, 4.112, 14.487], [9.184, 6.103, 19.911], [6.46, 2.6, 19.713], [8.859, 0.85, 21.722], [0.081, 2.823, 15.882], [9.223, 7.957, 16.1], [2.466, 9.604, 21.304], [1.438, 6.114, 17.577], [3.61, 4.358, 21.723], [10.639, 6.116, 16.03], [5.268, 4.378, 18.109], [8.859, 4.348, 21.721], [5.049, 4.358, 20.197], [8.864, 7.852, 21.728], [7.711, 2.599, 21.298], [4.288, 0.895, 16.027], [2.74, 10.268, 16.483], [5.365, 0.991, 11.501], [2.463, 2.606, 21.299], [4.049, 7.714, 16.256], [1.167, 4.356, 21.673], [9.186, 9.599, 19.91], [1.282, 9.485, 17.602], [7.789, 0.995, 17.589], [10.303, 7.851, 20.202], [10.299, 4.351, 20.198], [1.214, 9.594, 19.72], [7.714, 6.1, 21.3], [10.552, 7.806, 18.066], [6.753, 9.635, 17.466], [3.615, 7.858, 21.73], [1.264, 2.691, 17.56], [5.317, 7.829, 18.035], [4.216, 0.822, 13.948], [8.036, 6.172, 16.087], [6.462, 9.598, 19.716], [6.422, 7.852, 21.673], [4.006, 4.275, 16.573], [7.774, 4.187, 17.6], [6.417, 4.354, 21.671], [2.463, 6.106, 21.303], [2.539, 4.349, 17.96], [1.21, 2.6, 19.715], [0.302, 9.31, 15.903], [9.293, 4.616, 16.346], [6.461, 6.101, 19.715], [2.903, 2.455, 16.364], [1.212, 6.1, 19.717], [10.536, 4.345, 18.039], [5.197, 0.87, 17.959], [3.61, 0.857, 21.722], [9.183, 2.599, 19.907], [5.308, 9.509, 15.965], [1.172, 7.851, 21.678], [1.168, 0.856, 21.672], [0.374, 0.861, 17.996], [6.673, 6.198, 17.592], [5.31, 6.051, 16.067], [10.3, 0.85, 20.198], [10.165, 7.302, 12.995], [2.273, 6.431, 14.266], [2.573, 7.823, 17.625], [1.59, 3.922, 13.321], [9.33, 0.499, 16.563], [2.824, 5.838, 15.975], [1.932, 9.465, 14.852], [7.692, 5.942, 13.852], [5.042, 9.095, 13.565], [8.108, 9.396, 13.937], [5.436, 2.722, 16.011], [8.694, 0.967, 9.284]]}, "run_times": ["melt and quench of 2 cells with the learned potential PET-MAD, 64 runs (156 atoms): 2,222 to 4,991 s each on 4 vCPUs (AMD EPYC, Intel Xeon).", "r²SCAN relaxation, 127 runs (156 atoms): 95 to 758 s each on 16 vCPUs (AMD EPYC, Intel Xeon).", "HSE06 single point, 4 runs (156 atoms): 324 to 595 s each on 16 vCPUs (AMD EPYC, Intel Xeon)."]}